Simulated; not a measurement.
{"formula": "BaGa2Po4", "space_group": "I422", "property": "effective masses", "method": {"name": "r²SCAN+rVV10 without spin–orbit coupling or phonons, as the bare bands' conductivity masses, averaged over each edge's carriers at 300 K", "program": "The DFT code and BoltzTraP2 26.3.1", "known_error": "In our tests on two lead chalcogenides, of whose gaps spin–orbit coupling takes much, masses without it were about four times the measured ones or more."}, "notes": ["A carrier's mass is the harmonic mean over directions.", "The distance to the next band is the least at one k-point, among the states within 0.1 eV of the edge.", "Coordinates of k are in the reciprocal axes of the conventional cell.", "The remaining notes are on the crystal's structure and ground state.", "Nearly all the compounds of Po from which the hull is built are copies of like elements' compounds, so a missing competing phase is likelier than usual.", "Without spin–orbit coupling, the gap in r²SCAN+rVV10 of a compound of Pb, Bi or Po can be far wider than the real one, as it is in PbTe and Bi₂Te₃.", "With spin–orbit coupling a gap in r²SCAN+rVV10 is usually too narrow, so it needn't be nearer the real one than the gap without."], "caution": "Some of these results are doubtful; see the notes after them.", "values": {"electron_mass_mₑ": 0.2, "electron_masses_by_direction_mₑ": {"in the ab plane": 0.19, "along c": 0.21}, "electron_density_of_states_mass_mₑ": 0.19, "effective_density_of_conduction_states_at_300_K_per_cm3": 2.1e+18, "conduction_bottom_at": "zone-boundary point k = (1, 0, 0)", "distance_to_the_next_conduction_band_eV": 2.09, "hole_mass_mₑ": 0.26, "hole_masses_by_direction_mₑ": {"in the ab plane": 0.92, "along c": 0.11}, "hole_density_of_states_mass_mₑ": 0.43, "effective_density_of_valence_states_at_300_K_per_cm3": 7e+18, "valence_top_at": "Γ", "distance_to_the_next_valence_band_eV": 0.22}, "structure": {"cell": {"a": 8.683, "c": 6.882}, "sites": [["Ba", "2a", 0, 0, 0], ["Ga", "4c", 0, 0.5, 0], ["Po", "8j", 0.1739, 0.6739, 0.25]], "relaxed_in": "r²SCAN+rVV10", "starting_structure": "a calculated one, made by putting other elements into a structure from the Materials Project or the Crystallography Open Database, with its cell estimated from like compounds, by learned potentials and a fit to DFT's volumes"}, "ground_state": {"method": "r²SCAN+rVV10", "program": "dft", "energy_above_hull_meV_per_atom": 6, "magnetic_order": "none"}, "notes_on_the_results": {"notes": ["Spin–orbit coupling, which is left out, takes much of HSE06's gap, so the real masses may be far from these, and even several times lighter.", "With spin–orbit coupling HSE06 leaves little or no gap, so the real crystal may be a semimetal without these band edges.", "The remaining notes are on the crystal's structure and ground state.", "The crystal lies 6 meV per atom above another structure of this formula, one built by analogy with a form of BaAl₂Te₄, in space group P4/nbm.", "Spin–orbit coupling takes the ground state's density of states at the Fermi level from 0.00 to 0.05 per eV per atom."]}, "run_times": {"this_property": ["r²SCAN+rVV10 single point with band energies (7 atoms, 96 k-points, bands at 27 k-points): 32 s on 4 vCPUs (AMD EPYC).", "r²SCAN+rVV10 single point with band energies, 5 runs (7 atoms, 96 k-points): from 12 s (bands at 112 k-points) to 39 s (bands at 320 k-points) on 16 vCPUs (AMD EPYC), summing to 2.2 min.", "BoltzTraP2, band interpolation and Boltzmann transport (7 atoms, 4 bands, 360 irreducible k-points): 7 s on 4 vCPUs (Intel Xeon).", "Together these used 38 vCPU-minutes."]}}